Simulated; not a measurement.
{"formula": "PdIn", "space_group": "Pm-3m", "property": "relaxed structure and ground state", "method": {"name": "rVV10", "program": "VASP 6.6.1", "in_general": "The crystal is relaxed with density functional theory in VASP, a plane-wave PAW code, using rVV10, a nonlocal van der Waals functional, with spin. DFT starts from a learned potential's guess (PET-MAD or PET-OMat) where that lies near the starting structure, and from the starting structure too where the guess goes far. A few collinear magnetic orders are tried wherever a moment survives, and the relaxation keeps the starting symmetry unless such an order lowers it. All this is at 0 K, for perfectly ordered crystals, without zero-point energy, spin–orbit coupling or a Hubbard U. VASP gives the energies, forces and stresses, and our own optimiser moves the atoms and the cell, with the stress corrected for the finite cutoff."}, "structure": {"cell": {"a": 3.333}, "sites": [["Pd", "1a", 0, 0, 0], ["In", "1b", 0.5, 0.5, 0.5]], "relaxed_in": "rVV10", "starting_structure": "a calculated one from the Materials Project", "before_relaxation": {"space_group": "Pm-3m", "cell": {"a": 3.272}, "sites": [["Pd", "1a", 0, 0, 0], ["In", "1b", 0.5, 0.5, 0.5]]}}, "values": {"volume_Å3_per_atom": 18.52, "density_g_per_cm3": 9.92, "formation_energy_eV_per_atom": -0.447, "band_gap_eV": 0.0, "magnetic_order": "none"}, "notes_on_the_results": {"notes": ["Relaxed PdIn: space group Pm-3m, 2 atoms in the primitive cell, 18.52 Å³ per atom, 9.92 g/cm³", "Neighbours: Pd has 8 In at 2.89 Å and 6 Pd at 3.33 Å. In has 8 Pd at 2.89 Å and 6 In at 3.33 Å.", "Formation energy: −0.447 eV per atom, from fcc Pd (space group Fm-3m, ferromagnetic in rVV10, unlike the real metal) and fcc In (space group Fm-3m, not its usual form).", "Magnetism: no moments. No lower state came from starting with parallel spins.", "Band gap (rVV10): none, so it is a metal. The density of states at the Fermi level, averaged over about 0.1 eV, is 0.42 per eV per atom."]}, "run_times": {"this_calculation": ["VASP, rVV10 single point, 3 runs (2 atoms, light settings): from 17 s (1,024 k-points) to 21 s (1,024 k-points, spin-polarised) on 16 vCPUs (AMD EPYC), summing to 56 s.", "The learned potential PET-OMat, finite-difference Hessian to precondition DFT's relaxation, 2 runs (2 atoms): 8 to 9 s each on 4 vCPUs (Intel Xeon).", "VASP, rVV10 relaxation, 2 runs (2 atoms, 3 steps): 50 s (1,372 k-points) and 1.7 min (2,916 k-points) on 16 vCPUs (AMD EPYC).", "VASP, rVV10 single point with band energies (2 atoms, 1,372 k-points, bands at 118 k-points): 25 s on 16 vCPUs (AMD EPYC).", "Together these used 63 vCPU-minutes."]}}